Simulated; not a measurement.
{"formula": "SrLaAsS", "space_group": "R3m", "property": "Raman spectrum", "method": {"name": "harmonic modes at Γ, from force constants by displacements in r²SCAN+rVV10, and Born charges and Raman tensors by perturbation theory in r²SCAN, with Placzek's formula for a powder's areas at 532 nm and 300 K, off resonance", "program": "The DFT code, with our own scripts for the modes, their symmetries and their areas", "known_error": "In our tests on 40 insulators, half of 110 measured Raman lines were met within 1.4%, and nine in ten within 7%; the line of largest area was the one that is measured strongest in 8 of 10 crystals (whose spectra we took from memory), and no efficiency was set against a measured one."}, "notes": ["Strongest means of largest area. Widths aren't calculated, and a narrow line may stand taller.", "Only a few kinds of bond are examined in naming a mode's motion, so it may also stretch others.", "Stability away from Γ wasn't calculated."], "caution": "Some of these results are doubtful; see the notes after them.", "values": {"lines_allowed_by_symmetry": 6, "strongest_line_cm-1": 171, "strongest_line_percent_of_area": 82, "strongest_line_efficiency_1e-9_per_cm_per_sr": 5700, "total_efficiency_1e-9_per_cm_per_sr": 7000, "lines": [{"frequency_cm-1": 98, "symmetry": "E", "area_percent_of_strongest": "<1", "kinetic_energy_and_motion": "Sr 54%, La 45%"}, {"frequency_cm-1": 145, "symmetry": "E", "area_percent_of_strongest": 3, "kinetic_energy_and_motion": "As 70%, Sr 15%; stretches La–As"}, {"frequency_cm-1": 155, "symmetry": "A1", "area_percent_of_strongest": 3, "kinetic_energy_and_motion": "Sr 45%, As 41%"}, {"frequency_cm-1": 169, "symmetry": "E", "area_percent_of_strongest": 15, "kinetic_energy_and_motion": "S 87%; stretches La–S"}, {"frequency_cm-1": 171, "symmetry": "A1", "area_percent_of_strongest": 100, "kinetic_energy_and_motion": "La 57%, Sr 29%"}, {"frequency_cm-1": 213, "symmetry": "A1", "area_percent_of_strongest": 1, "kinetic_energy_and_motion": "S 76%, As 24%; stretches La–S"}], "optical_modes_by_where_symmetry_allows_them": {"Raman and infrared": "3A1 + 3E"}, "mean_electronic_permittivity": 7.63}, "structure": {"cell": {"a": 4.339, "c": 21.114}, "sites": [["Sr", "3a", 0, 0, 0], ["La", "3a", 0, 0, 0.4989], ["As", "3a", 0, 0, 0.7552], ["S", "3a", 0, 0, 0.2475]], "relaxed_in": "r²SCAN+rVV10", "starting_structure": "a calculated one from the Alexandria database"}, "ground_state": {"method": "r²SCAN+rVV10", "program": "dft", "energy_above_hull_meV_per_atom": 75, "magnetic_order": "none"}, "notes_on_the_results": {"notes": ["In the vibration at 171 cm⁻¹, with the largest move of an atom taken as 0.1 Å, the first-order changes of length include +0.09 Å for La–As (2.99 Å long), −0.08 Å for La–S (3.04 Å long), −0.03 Å for Sr–S (3.09 Å long) and +0.02 Å for Sr–As (3.13 Å long).", "With a least direct gap of only 1.24 eV in r²SCAN+rVV10, the Raman strengths are rough, and in our test a gap of 1.2 eV gave ZnO the wrong strongest line. They grow fast as a gap narrows, so any error in the gap shows in them, and a laser of 2.33 eV that is near the real gap, or above it, gives other strengths, by resonance.", "Polar modes are given at their transverse frequencies, with only the Raman area that is scattered within about 15 cm⁻¹ of those. Their longitudinal and oblique waves scatter at other frequencies, up to 256 cm⁻¹, and are left out of the lines, the total and the shares.", "The remaining notes are on the crystal's structure and ground state.", "At its size, the gap in r²SCAN+rVV10 is typically 20 to 40% too narrow, by our tests, and can be under half the real one."]}, "run_times": {"this_property": ["r²SCAN+rVV10 finite-difference Γ-point phonons with their ground state (4 atoms, 196 k-points): 13 s on 16 vCPUs (AMD EPYC).", "r²SCAN DFPT permittivity and Born charges with their ground state (4 atoms, 196 k-points, further k-points of its own for the field's response): 26 s on 4 vCPUs (AMD EPYC).", "r²SCAN DFPT Raman tensors and χ⁽²⁾ with their ground state (4 atoms, 6×6×6 k-mesh, 10×10×10 k-mesh for the density and further k-points of its own for the field's response): 1.7 min on 16 vCPUs (AMD EPYC).", "Together these used 33 vCPU-minutes."]}}